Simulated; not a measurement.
{"formula": "Ho2NiB4O10", "space_group": "P2_1/c", "property": "phonon spectrum", "method": {"name": "harmonic phonons by finite displacements in r²SCAN+U", "program": "Our DFT code for the forces and phonopy 4.13 for the interpolation, with our own scripts for the force constants and sums", "known_error": "In our tests of r²SCAN on magnetic insulators, mostly with a U, the highest optical frequency at Γ, without any longitudinal shift, was typically 1% from the measured one and at worst 35% (17 crystals), and the entropy, which lacks the spins' part, up to 22% too low (4)."}, "notes": ["The force constants are from frozen waves at 8 distinct wavevectors, on a superlattice that is at least 8 Å across.", "The LO–TO splitting is from Born charges and ε∞ found by perturbation theory in our DFT code with PBEsol+U, on the crystal as relaxed in PBEsol+U, with a U of 6.2 eV on Ni, so the longitudinal modes and the highest frequency are less sure than the rest.", "The optical frequencies at Γ are without the shift of the longitudinal modes.", "On a superlattice under 10 Å across the displacements may be off by 5% or more, since it has few of the long waves on which they rest.", "The sums over the modes are given whether or not the crystal survives to each temperature, and leave out anharmonicity, thermal expansion and the spins' part.", "The sums also lack the part of the 4f electrons that are held in the core.", "An instability between the calculated wavevectors could be missed, as could a weak one to a uniform strain.", "The Debye temperature is that of a Debye spectrum with the same mean frequency, and can lie far from the usual one, which rests on the sound waves.", "The dispersion's lines are in the reciprocal axes of the conventional cell, and run from Γ up to the wave that doubles the primitive cell. A point with * is interpolated, which is least sure for the lowest branches, and can make a real mode imaginary. At ζ = 0 the longitudinal modes have their shift for that direction. On a superlattice under 10 Å across, a low mode with * can be off by half or more, as one was in our test of HfVGe. Only the lowest and the highest modes are listed, and … stands for the rest.", "Wavevectors q are in the reciprocal axes of the conventional cell.", "Our tests of these vibrations against measurement had no crystal with a partly filled 4f shell in the core.", "The remaining notes are on the crystal's structure and ground state.", "Ho is calculated as trivalent, with its 4f electrons held in the core, so their moment and levels are left out. Its PAW file is pslibrary's, regenerated with an added f projector that was set by agreement with VASP.", "In our tests on oxides of divalent Mn or Ni, the gap in r²SCAN with a U was mostly too narrow, by up to 1.8 eV.", "r²SCAN+U can choose the wrong magnetic order, or give one to a crystal that really has none."], "caution": "The crystal's structure or ground state is in some doubt; see the notes after the results.", "values": {"has_imaginary_modes": false, "highest_frequency_cm-1": 1322, "optical_frequencies_at_gamma_cm-1": [105, 111, 112, 120, 124, 125, 162, 165, 174, 181, 184, 187, 195, 220, 221, 240, 246, 262, 265, 268, 283, 288, 292, 301, 325, 332, 336, 344, 344, 367, 374, 380, 386, 404, 405, 413, 416, 419, 434, 435, 460, 468, 471, 471, 478, 487, 503, 506, 517, 519, 576, 577, 581, 588, 598, 624, 629, 631, 644, 647, 647, 669, 673, 674, 713, 725, 725, 727, 729, 746, 749, 752, 772, 780, 789, 796, 806, 808, 820, 877, 887, 904, 919, 925, 929, 933, 957, 972, 990, 999, 1004, 1061, 1062, 1082, 1098, 1105, 1115, 1125, 1146], "highest_longitudinal_frequency_at_gamma_cm-1": 1308, "frequencies_at_zone_boundary_cm-1": {"q = (0, 0, 1/2)": [74, 74, 77, 77, 113, 113, 120, 120, 143, 143, 158, 158, 173, 173, 197, 197, 216, 216, 244, 244, 267, 267, 287, 287, 298, 298, 312, 312, 338, 338, 358, 358, 365, 365, 382, 382, 398, 398, 418, 418, 423, 423, 443, 443, 450, 450, 494, 494, 498, 498, 515, 515, 534, 534, 591, 591, 596, 596, 615, 615, 631, 631, 651, 651, 679, 679, 707, 707, 713, 713, 730, 730, 754, 754, 777, 777, 786, 786, 816, 816, 857, 857, 894, 894, 897, 897, 925, 925, 981, 981, 989, 989, 997, 997, 1068, 1068, 1088, 1088, 1116, 1116, 1134, 1134], "q = (0, 1/2, 0)": [81, 81, 91, 91, 112, 112, 128, 128, 143, 143, 163, 163, 173, 173, 194, 194, 215, 215, 251, 251, 263, 263, 268, 268, 299, 299, 323, 323, 341, 341, 355, 355, 366, 366, 368, 368, 403, 403, 425, 425, 430, 430, 443, 443, 467, 467, 476, 476, 492, 492, 524, 524, 538, 538, 575, 575, 590, 590, 624, 624, 631, 631, 647, 647, 680, 680, 701, 701, 722, 722, 738, 738, 750, 750, 761, 761, 788, 788, 827, 827, 834, 834, 869, 869, 920, 920, 929, 929, 957, 957, 995, 995, 1010, 1010, 1066, 1066, 1099, 1099, 1120, 1120, 1136, 1136], "q = (0, 1/2, 1/2)": [93, 93, 96, 96, 110, 110, 118, 118, 154, 154, 160, 160, 174, 174, 190, 190, 220, 220, 232, 232, 269, 269, 282, 282, 308, 308, 328, 328, 334, 334, 335, 335, 357, 357, 393, 393, 406, 406, 416, 416, 422, 422, 448, 448, 473, 473, 483, 483, 485, 485, 508, 508, 536, 536, 590, 590, 594, 594, 626, 626, 634, 634, 640, 640, 656, 656, 721, 721, 727, 727, 728, 728, 750, 750, 775, 775, 782, 782, 828, 828, 848, 848, 874, 874, 893, 893, 930, 930, 962, 962, 993, 993, 1010, 1010, 1081, 1081, 1088, 1088, 1121, 1121, 1132, 1132], "q = (1/2, 0, 0)": [100, 108, 117, 118, 128, 128, 130, 142, 147, 151, 162, 171, 179, 180, 199, 211, 218, 225, 225, 237, 258, 260, 283, 295, 295, 303, 313, 321, 328, 330, 332, 352, 364, 371, 376, 380, 385, 392, 401, 403, 419, 430, 448, 460, 466, 469, 485, 487, 487, 492, 517, 521, 529, 568, 572, 575, 586, 596, 631, 636, 638, 654, 655, 657, 664, 672, 685, 711, 714, 722, 727, 733, 740, 747, 752, 754, 758, 785, 791, 802, 808, 811, 875, 884, 911, 917, 920, 925, 933, 937, 948, 959, 967, 968, 1045, 1083, 1084, 1126, 1158, 1168, 1171, 1322], "q = (1/2, 1/2, 0)": [103, 103, 121, 121, 132, 132, 134, 134, 140, 140, 166, 166, 180, 180, 213, 213, 226, 226, 240, 240, 265, 265, 276, 276, 292, 292, 316, 316, 326, 326, 337, 337, 353, 353, 385, 385, 403, 403, 406, 406, 428, 428, 444, 444, 461, 461, 479, 479, 504, 504, 535, 535, 541, 541, 570, 570, 587, 587, 622, 622, 646, 646, 650, 650, 682, 682, 702, 702, 717, 717, 736, 736, 746, 746, 752, 752, 763, 763, 788, 788, 832, 832, 881, 881, 900, 900, 922, 922, 934, 934, 963, 963, 970, 970, 1060, 1060, 1103, 1103, 1160, 1160, 1246, 1246], "q = (1/2, 0, 1/2)": [105, 105, 118, 118, 131, 131, 140, 140, 147, 147, 162, 162, 181, 181, 219, 219, 224, 224, 231, 231, 256, 256, 297, 297, 300, 300, 314, 314, 325, 325, 341, 341, 363, 363, 367, 367, 386, 386, 410, 410, 426, 426, 446, 446, 459, 459, 490, 490, 501, 501, 524, 524, 538, 538, 578, 578, 600, 600, 608, 608, 641, 641, 663, 663, 674, 674, 702, 702, 714, 714, 729, 729, 751, 751, 752, 752, 777, 777, 807, 807, 835, 835, 865, 865, 884, 884, 916, 916, 935, 935, 968, 968, 972, 972, 1062, 1062, 1094, 1094, 1159, 1159, 1261, 1261], "q = (1/2, 1/2, 1/2)": [108, 108, 123, 123, 130, 130, 133, 133, 143, 143, 162, 162, 180, 180, 220, 220, 226, 226, 241, 241, 261, 261, 289, 289, 297, 297, 316, 316, 328, 328, 329, 329, 353, 353, 376, 376, 391, 391, 413, 413, 419, 419, 461, 461, 464, 464, 479, 479, 489, 489, 526, 526, 540, 540, 588, 588, 599, 599, 615, 615, 640, 640, 642, 642, 661, 661, 724, 724, 724, 724, 731, 731, 747, 747, 752, 752, 762, 762, 813, 813, 834, 834, 873, 873, 875, 875, 929, 929, 933, 933, 957, 957, 979, 979, 1068, 1068, 1082, 1082, 1203, 1203, 1215, 1215]}, "dispersion_cm-1": {"(ζ, 0, 0)": {"ζ = 0": [0, 0, 0, 105, 111, 112, 120, 124, 126, 162, 165, 181, 182, 183, 188, 195, 220, "…", 1098, 1105, 1115, 1125, 1308], "ζ = 1/4*": [75, 77, 107, 111, 120, 121, 123, 124, 138, 151, 168, 171, 181, 188, 194, "…", 1113, 1141, 1143, 1148, 1315], "ζ = 1/2": [100, 108, 117, 118, 128, 128, 130, 142, 147, 151, 162, 171, 179, 180, 199, "…", 1126, 1158, 1168, 1171, 1322]}, "(0, ζ, 0)": {"ζ = 0": [0, 0, 0, 105, 112, 112, 120, 124, 125, 162, 165, 174, 181, 184, 187, 201, 220, "…", 1101, 1115, 1119, 1125, 1146], "ζ = 1/4*": [47, 51, 81, 97, 112, 114, 118, 124, 127, 159, 160, 171, 180, 182, 189, "…", 1100, 1117, 1120, 1128, 1143], "ζ = 1/2": [81, 81, 91, 91, 112, 112, 128, 128, 143, 143, 163, 163, 173, 173, 194, 194, 215, 215, 251, 251, 263, 263, 268, 268, 299, 299, 323, 323, 341, 341, "…", 1010, 1010, 1066, 1066, 1099, 1099, 1120, 1120, 1136, 1136]}, "(0, 0, ζ)": {"ζ = 0": [0, 0, 0, 105, 111, 112, 120, 124, 126, 162, 165, 174, 181, 183, 190, 195, 221, "…", 1098, 1105, 1115, 1125, 1147], "ζ = 1/4*": [40, 40, 69, 101, 102, 114, 114, 124, 133, 159, 161, 169, 173, 182, 193, "…", 1097, 1106, 1122, 1122, 1143], "ζ = 1/2": [74, 74, 77, 77, 113, 113, 120, 120, 143, 143, 158, 158, 173, 173, 197, 197, 216, 216, 244, 244, 267, 267, 287, 287, 298, 298, 312, 312, 338, 338, "…", 997, 997, 1068, 1068, 1088, 1088, 1116, 1116, 1134, 1134]}}, "density_of_states": {"bin_width_cm-1": 100, "percent_of_modes": [2, 13, 10, 12, 12, 8, 9, 12, 6, 8, 4, 3, 1, 0]}, "mean_frequency_cm-1": 555, "mean_frequency_by_element_cm-1": {"Ho": 147, "Ni": 244, "B": 824, "O": 561}, "debye_temperature_of_the_mean_frequency_K": 1065, "widest_gap_cm-1": 34, "branch_groups": [{"branches": 94, "range_cm-1": [0, 1011], "kinetic_energy_percent": {"O": 61, "B": 20, "Ho": 13}}, {"branches": 8, "range_cm-1": [1045, 1322], "kinetic_energy_percent": {"B": 70, "O": 30}}], "zero_point_energy_meV_per_atom": 103.3, "vibrational_free_energy_meV_per_atom": {"50 K": 103, "100 K": 102, "200 K": 98, "298 K": 88, "600 K": 29, "1000 K": -99}, "vibrational_entropy_J_per_K_mol_atoms": {"50 K": 0.5, "100 K": 2.4, "200 K": 7.2, "298 K": 12.2, "600 K": 24.8, "1000 K": 36.2}, "isochoric_heat_capacity_J_per_K_mol_atoms": {"50 K": 1.4, "100 K": 4.4, "200 K": 10.2, "298 K": 14.6, "600 K": 21.0, "1000 K": 23.3}, "isochoric_specific_heat_at_298_K_J_per_g_K": 0.419, "mean_on_site_force_constant_N_per_m": {"Ho": 264, "Ni": 246, "B": 476, "O": 348}, "rms_displacement_along_one_axis_at_298_K_Å": {"Ho": 0.055, "Ni": 0.058, "B": 0.058, "O": 0.062}, "rms_displacement_along_one_axis_at_0_K_Å": {"Ho": 0.028, "Ni": 0.037, "B": 0.048, "O": 0.048}, "rms_displacement_by_axis_at_298_K_Å": {"Ho": {"a": 0.059, "b": 0.054, "c": 0.052}, "Ni": {"a": 0.055, "b": 0.065, "c": 0.054}, "B": {"a": 0.057, "b": 0.06, "c": 0.058}, "O": {"a": 0.06, "b": 0.065, "c": 0.061}}}, "structure": {"cell": {"a": 4.499, "b": 7.205, "c": 9.343, "beta": 91.28}, "sites": [["Ho", "4e", 0.0039, 0.1014, 0.6654], ["Ni", "2a", 0, 0, 0], ["B", "4e", 0.4633, 0.0961, 0.161], ["B", "4e", 0.472, 0.7349, 0.0849], ["O", "4e", 0.2231, 0.5965, 0.3334], ["O", "4e", 0.2502, 0.6079, 0.0392], ["O", "4e", 0.3217, 0.5925, 0.6427], ["O", "4e", 0.3259, 0.1702, 0.295], ["O", "4e", 0.3319, 0.2068, 0.0373]], "relaxed_in": "r²SCAN+U (U = 2.4 eV on Ni)", "starting_structure": "a measured one from the Crystallography Open Database"}, "ground_state": {"method": "r²SCAN+U", "program": "our DFT code", "energy_above_hull_meV_per_atom": 0, "magnetic_order_without_4f_moments": "ferromagnetic", "kind_of_order_is_decided_in_this_method": false}, "notes_on_the_results": {"notes": ["The zone's boundary is listed only where a wave doubles the cell. The softest mode there has 69% of its kinetic energy on Ho and 18% on O, and moves the atoms mostly along b. Ho moves furthest.", "The forces are those of its calculated ferromagnetic order at 0 K.", "The remaining notes are on the crystal's structure and ground state.", "The magnetic order is undecided, since the lowest states are too close to rank with confidence.", "The gap depends on the order: in r²SCAN+U and on the same k-points, another state, with opposed spins and no net moment, has a gap that is 0.09 eV wider."]}, "run_times": {"this_property": ["Our DFT code, r²SCAN+U single point, 240 runs (spin-polarised): from 15 s (34 atoms, 32 k-points) to 55 s (68 atoms, 16 k-points) on 16 vCPUs, summing to 2.5 h.", "Our DFT code, PBEsol+U single point (34 atoms, 36 k-points, spin-polarised): 36 s on 4 vCPUs (AMD EPYC).", "Our DFT code, PBEsol+U single point (34 atoms, 120 k-points, spin-polarised): 38 s on 16 vCPUs (AMD EPYC).", "Our DFT code, PBEsol+U relaxation (34 atoms, 36 k-points, spin-polarised, 6 steps): 61 s on 16 vCPUs (AMD EPYC).", "Our DFT code, PBEsol+U single point with band energies, 3 runs (34 atoms, 120 k-points, spin-polarised): from 41 s (bands at 55 k-points) to 62 s (bands at 90 k-points) on 16 vCPUs (AMD EPYC), summing to 2.4 min.", "Our DFT code, PBEsol+U DFPT permittivity and Born charges with their ground state (34 atoms, 36 k-points, 144-point k-mesh for the field's response in a reduced basis, spin-polarised): 5.0 min on 16 vCPUs (AMD EPYC).", "phonopy, phonon spectrum and thermal properties from given force constants (34 atoms): 15 s on 4 vCPUs (AMD EPYC).", "phonopy, phonon density of states from given force constants (34 atoms): 6 s on 4 vCPUs (AMD EPYC).", "phonopy, phonon dispersion from given force constants (34 atoms): 3 s on 4 vCPUs (AMD EPYC).", "Together these used 43 vCPU-hours."]}}